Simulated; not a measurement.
{"subject": "Diffusion of one Ru adatom on monolayer WSe₂ under 1.5% of biaxial tension", "series": ["Adatoms on monolayer WSe₂ under 1.5% of biaxial tension, in which the adatom changes", "Ru adatoms on monolayer WSe₂, under strain, in which the biaxial strain changes"], "substrate": "The cell has W₁₆Se₃₂ and one adatom, in 13.40 × 13.40 Å at 60°, and is 18.8 Å high. The sheet is free-standing, with no atom held, and its unstrained r²SCAN+rVV10 lattice constant is 3.299 Å. The clean slab was relaxed in each semilocal method, also from one random shake, which found nothing lower by over 0.02 eV.", "method": {"r²SCAN+rVV10": "Plane-wave PAW in the DFT code, with a cutoff of 450 eV (the middle of a smooth one), 2 × 2 k-points centred on Γ, Gaussian smearing of 0.01 eV extrapolated to zero, and a dipole correction. Spin is collinear, with a free moment. Each site and saddle is converged to 0.03 eV/Å on DFT's own forces, and each saddle's DFT curvature along its path is negative or nearly zero, unless a doubt says otherwise. Forces had an SCF tolerance of 1e-6 eV an atom, which is looser than the default. Each energy had the default, and the program's search for lower electronic states.", "rev-vdW-DF2": "Converged in the same way at its own lattice constant (+0.2%), with a cutoff of 420 eV. Its points began at r²SCAN+rVV10's, and it had no search of its own for other sites or paths.", "PBEsol": "Converged in the same way at its own lattice constant (-0.9%), with a cutoff of 420 eV. Its points began at r²SCAN+rVV10's, and it had no search of its own for other sites or paths.", "HSE06+D3(BJ)": "Single points on r²SCAN+rVV10's structures, at 420 eV, with the search for lower electronic states. D3 has its published weights, under which its coefficients can jump along a path, so the barriers are HSE06's without it. Only each route's highest saddle was repeated.", "search": "The learned potential PET-MAD-S v1.6.0 and then PET-OMat-S v1.0.0, corrected to this case's 22 r²SCAN+rVV10 points, proposed the structures. From 7 unlike places it found 3 sites and traced 3 paths between sites. Exchange with the surface's atoms isn't covered. Every energy here is DFT's, but which sites a saddle joins, and the stability of each point in other directions, rest on that corrected potential.", "left_out": "The energies have no zero-point or thermal part, and no spin–orbit coupling. The cell is neutral, and the surface has no defects but those named."}, "known_errors": ["Against 87 measured barriers on flat faces, mostly of metals, r²SCAN+rVV10's median error is 26% (0.08 eV), more often too high than too low, which misses our mark of 20%. Between cases that share an adatom or a substrate and differ by over 0.1 eV, it has the right order in 169 of 186 pairs, with a mean error of 47% of the mean difference. The measurements have errors too, and those of different laboratories sometimes differ severalfold. Only 9 of them aren't on metals (Ge(001), Si(001), TiO2(110), graphene), and there the median error is 31% (0.09 eV), or 26% in PBEsol.", "Against 26 measured adsorption energies of metal atoms, nearly all on metals, r²SCAN+rVV10's median error is 26% (0.53 eV; always guessing the measured median gives 15%), and it binds too strongly in 21. That misses our mark of 10%.", "A harder search from other starts, begun on another potential, was made for 10 random cases of this sort. It changed 1 of 8 barriers by over 0.03 eV (+0.03 eV), and 1 more had a value in only one of the searches. Rearranged structures are only met by chance, and it met one over 0.1 eV below the usual search's lowest in none of those cases. In one its lowest site was 0.4 eV (15%) higher.", "In 5 random cases on sheets, a wider cell changed barriers by a mean of 0.01 eV (2% of their mean size) and at most 0.02 eV, and adsorption energies by a mean of 0.03 eV (1% of their mean size) and at most 0.08 eV. In 1 case the larger cell gave no barrier."], "meanings": "An adsorption energy is from the clean slab and the free atom, and is negative where the atom binds. A barrier for hopping is the highest saddle on the lowest route that was found from the adatom's lowest site to a copy of it, less that site's energy. A structure counts as rearranged, and not as a site, if an atom of the slab has left its place, or if the adatom lies over 2 Å below where it would touch the slab from above (by covalent radii).", "energies_eV": {"barrier for hopping, in the easiest direction": {"r²SCAN+rVV10": 1.019, "rev-vdW-DF2": 1.083, "PBEsol": 1.277, "HSE06": 0.847}, "adsorption energy": {"r²SCAN+rVV10": -2.269, "rev-vdW-DF2": -2.602, "PBEsol": -3.15, "HSE06+D3(BJ)": -2.248}}, "agreement_between_methods": ["The barrier for hopping spans 0.430 eV among these 4 methods, or 41% of their mean size.", "The adsorption energy spans 0.902 eV among these 4 methods, or 35% of their mean size.", "They agree on the sign of each energy that more than one of them gives."], "rates_per_second": {"about": "At 25, 100, 250 and 400 °C, for crossing one copy of that saddle from the site that its barrier counts from, by transition-state theory with no tunnelling or recrossing. Every method takes r²SCAN+rVV10's prefactors, which treat the adatom alone, on a held slab, as a quantum harmonic oscillator. The prefactors haven't been checked against measurements, and an error of 0.1 eV in a barrier changes a rate 49-fold at 25 °C and 5.6-fold at 400 °C.", "hopping, in the easiest direction": {"prefactor": "1.8e13, 1.8e13, 1.8e13, 1.7e13 (from vibrations of 4.9, 4.9 and 5.0 THz at the site, and 1.6 and 4.4 THz across the saddle)", "r²SCAN+rVV10": "1.1e-4, 3.1e-1, 2.7e3, 4.1e5", "rev-vdW-DF2": "9.0e-6, 4.2e-2, 6.5e2, 1.4e5", "PBEsol": "4.7e-9, 1.0e-4, 8.7e0, 4.8e3", "HSE06": "8.8e-2, 6.5e1, 1.2e5, 7.9e6", "fastest_over_slowest": "1.9e7, 6.4e5, 1.4e4, 1.7e3"}}, "routes_in_r²SCAN+rVV10": {"barrier for hopping, in the easiest direction": "Routes of this height span the whole plane. On the corrected potential one of them has 2 moves, of 2.0 and 2.0 Å, and advances by (-1.7, -2.9) Å."}, "sites_and_saddles_in_r²SCAN+rVV10": {"lowest site": {"place": "the site above W", "nearest_neighbours_A": "3 Se at 2.38, 1 W at 2.73", "height_over_the_clean_slab's_outermost_atom_A": 1.2, "most_displaced_atom_of_the_slab": "Se, by 0.20 Å", "adatom's_Bader_charge_e": 0.2, "adatom's_Hirshfeld_moment_muB": 1.48, "cell's_moment_muB": 2.0, "highest_filled_and_lowest_empty_level_at_the_sampled_k_points_from_the_vacuum_eV": {"r²SCAN+rVV10": [-4.7, -3.84], "HSE06+D3(BJ)": [-4.85, -3.42]}, "atoms_around_the_adatom_A": "Ru 0.00 0.00 0.00; Se 1.82 1.05 -1.10; Se 0.00 -2.11 -1.11; Se -1.82 1.05 -1.11; W 0.00 0.00 -2.73; Se 0.00 3.88 -1.19; Se 3.36 -1.94 -1.19; Se -3.36 -1.94 -1.19"}, "saddle of the hop": {"energy_over_the_lowest_site_eV": 1.019, "place": "0.7 Å from a hexagon's centre", "nearest_neighbours_A": "1 Se at 2.43, 1 Se at 2.44", "height_over_the_clean_slab's_outermost_atom_A": 1.8, "most_displaced_atom_of_the_slab": "W, by 0.08 Å", "adatom's_Bader_charge_e": 0.21, "adatom's_Hirshfeld_moment_muB": 1.8, "cell's_moment_muB": 2.0, "highest_filled_and_lowest_empty_level_at_the_sampled_k_points_from_the_vacuum_eV": {"r²SCAN+rVV10": [-4.21, -3.44], "HSE06+D3(BJ)": [-4.59, -3.22]}, "adatom's_rough_share_of_the_motion_along_the_path": 0.96, "atoms_around_the_adatom_A": "Ru 0.00 0.00 0.00; Se 0.97 -1.28 -1.82; Se -0.63 1.50 -1.82; Se -2.30 -1.32 -1.81; Se 2.69 1.56 -1.81; W 1.05 0.62 -3.52"}, "other site 1": {"energy_over_the_lowest_site_eV": 0.967, "place": "a hexagon's centre", "nearest_neighbours_A": "1 Se at 2.52, 1 Se at 2.53, 1 Se at 2.54", "height_over_the_clean_slab's_outermost_atom_A": 1.71, "most_displaced_atom_of_the_slab": "Se, by 0.08 Å", "adatom's_Bader_charge_e": 0.21, "adatom's_Hirshfeld_moment_muB": 1.7, "cell's_moment_muB": 2.0, "highest_filled_and_lowest_empty_level_at_the_sampled_k_points_from_the_vacuum_eV": {"r²SCAN+rVV10": [-4.26, -3.5]}, "atoms_around_the_adatom_A": "Ru 0.00 0.00 0.00; Se 1.59 -0.93 -1.72; Se -0.02 1.85 -1.72; Se -1.62 -0.93 -1.72; W 1.67 0.98 -3.41; W -0.02 -1.95 -3.41; W -1.71 0.97 -3.41"}}, "clean_surface": {"band_edges_on_a_Γ_centred_3x3_mesh_from_the_vacuum_eV": {"r²SCAN+rVV10": [-5.41, -3.9], "HSE06+D3(BJ)": [-5.54, -3.71]}, "the_same_at_the_k_points_of_the_adatom's_runs,_which_can_miss_the_edges": {"r²SCAN+rVV10": [-5.55, -3.66], "HSE06+D3(BJ)": [-5.73, -3.45]}}, "free_atom": {"moment_muB": {"r²SCAN+rVV10": 4.0, "rev-vdW-DF2": 4.0, "PBEsol": 4.0, "HSE06+D3(BJ)": 4.0}}, "run_times": ["r²SCAN+rVV10 scan of a sheet's lattice constant in the DFT code (3 atoms): 15 s on 8 vCPUs (AMD EPYC).", "r²SCAN+rVV10 relaxation of a clean slab (48 atoms): 191 s on 16 vCPUs (AMD EPYC).", "search for sites and paths on the learned potential PET-MAD-S v1.6.0 (49 atoms): 86 s on 8 vCPUs (Intel Xeon).", "r²SCAN+rVV10 single points that steer the search in the DFT code, 6 runs (49 atoms): 17 to 23 s each on one H100.", "search for sites and paths on the learned potential PET-OMat-S v1.0.0, corrected to the DFT points so far, 3 runs (49 atoms): 91 to 114 s each on 8 vCPUs (AMD EPYC, Intel Xeon).", "r²SCAN+rVV10 points that settle a minimum, and its search for lower states, in the DFT code, 2 runs (49 atoms): 33 to 41 s each on one H100.", "r²SCAN+rVV10 points that settle a saddle, and its search for lower states, in the DFT code (49 atoms): 44 s on one H100.", "r²SCAN+rVV10 single point of a clean slab, with the search for lower states, in the DFT code (48 atoms): 185 s on 16 vCPUs (AMD EPYC).", "r²SCAN+rVV10 states of a free atom in the DFT code (1 atoms): 40 s on 8 vCPUs (AMD EPYC).", "r²SCAN+rVV10 single point of a clean slab, for its band edges, in the DFT code (48 atoms): 9 s on one H200.", "r²SCAN+rVV10 single points for the adatom's vibrations in the DFT code, 2 runs (49 atoms): 25 s each on one H100.", "rev-vdW-DF2 scan of a sheet's lattice constant in the DFT code (3 atoms): 22 s on 8 vCPUs (AMD EPYC).", "rev-vdW-DF2 relaxation of a clean slab, 2 runs (48 atoms): 12 to 68 s each on 16 vCPUs (AMD EPYC).", "rev-vdW-DF2 single point of a clean slab, with the search for lower states, in the DFT code (48 atoms): 46 s on 16 vCPUs (AMD EPYC).", "rev-vdW-DF2 states of a free atom in the DFT code (1 atoms): 24 s on 8 vCPUs (AMD EPYC).", "rev-vdW-DF2 points that settle a minimum, and its search for lower states, in the DFT code (49 atoms): 30 s on one H100.", "rev-vdW-DF2 points that settle a saddle, and its search for lower states, in the DFT code (49 atoms): 44 s on one H100.", "PBEsol scan of a sheet's lattice constant in the DFT code (3 atoms): 18 s on 8 vCPUs (AMD EPYC).", "PBEsol relaxation of a clean slab, 2 runs (48 atoms): 9 to 96 s each on 16 vCPUs (AMD EPYC).", "PBEsol single point of a clean slab, with the search for lower states, in the DFT code (48 atoms): 49 s on 16 vCPUs (AMD EPYC).", "PBEsol states of a free atom in the DFT code (1 atoms): 14 s on 8 vCPUs (AMD EPYC).", "PBEsol points that settle a minimum, and its search for lower states, in the DFT code (49 atoms): 34 s on one H100.", "PBEsol points that settle a saddle, and its search for lower states, in the DFT code (49 atoms): 31 s on one H100.", "HSE06+D3(BJ) single point of a clean slab, with the search for lower states, in the DFT code (48 atoms): 47 s on one H200.", "HSE06+D3(BJ) states of a free atom in the DFT code (1 atoms): 29 s on 8 vCPUs (AMD EPYC).", "HSE06+D3(BJ) single point of a clean slab, for its band edges, in the DFT code (48 atoms): 10 s on one H200.", "HSE06+D3(BJ) single points, with the search for lower states, in the DFT code (49 atoms): 76 s on one H100."]}